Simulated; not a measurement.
{"formula": "IrSbSe", "space_group": "P2_1/c", "property": "effective masses", "method": {"name": "r²SCAN without spin–orbit coupling or phonons, as the bare bands' conductivity masses, averaged over each edge's carriers at 300 K", "program": "The DFT code and BoltzTraP2 26.3.1"}, "notes": ["A carrier's mass is the harmonic mean over directions.", "The distance to the next band is the least at one k-point, among the states within 0.1 eV of the edge.", "Spin–orbit coupling on its heavy atoms can change the masses markedly.", "Coordinates of k are in the reciprocal axes of the conventional cell."], "caution": "Some of these results are doubtful; see the notes after them.", "structure": {"cell": {"a": 6.442, "b": 6.227, "c": 6.439, "beta": 104.08}, "sites": [["Ir", "4e", 0.2437, 0.0035, 0.2463], ["Sb", "4e", 0.357, 0.6278, 0.1413], ["Se", "4e", 0.1437, 0.1264, 0.8529]], "relaxed_in": "r²SCAN", "starting_structure": "a calculated one from the Alexandria database"}, "values": {"electron_mass_mₑ": 0.57, "electron_masses_by_direction_mₑ": {"along b": 0.42, "normal to the bc plane": 0.57, "along c": 0.95}, "electron_density_of_states_mass_mₑ": 1.3, "effective_density_of_conduction_states_at_300_K_per_cm3": 3.7e+19, "conduction_bottom_at": "zone-boundary point k = (0.5, 0.5, −0.5)", "distance_to_the_next_conduction_band_eV": 0.0, "hole_mass_mₑ": 0.37, "hole_masses_by_direction_mₑ": {"at 15° from [101]": 0.25, "at 15° from [10−1]": 0.36, "along b": 0.74}, "hole_density_of_states_mass_mₑ": 0.62, "effective_density_of_valence_states_at_300_K_per_cm3": 1.2e+19, "valence_top_at": "near k = (0.36, 0, −0.37)", "distance_to_the_next_valence_band_eV": 0.69}, "ground_state": {"method": "r²SCAN", "program": "dft", "energy_above_hull_meV_per_atom": 21, "magnetic_order": "none"}, "notes_on_the_results": {"notes": ["Two bands meet at the conduction bottom, to within 5 meV.", "The gap of these bands, 0.45 eV, is well under HSE06's with spin–orbit coupling, 0.86, so a light band's mass is probably too light.", "The remaining notes are on the crystal's structure and ground state.", "The crystal lies 21 meV per atom above another structure of this formula, one built by analogy with a form of IrSbS, in space group Pca2_1.", "Another structure of this formula, one from the Materials Project in space group P2_13, lies 19 meV per atom below the crystal.", "In r²SCAN, a gap as narrow as this crystal's is often half the real one, or less."], "on_the_method": {"known_error": "These bands' gap is far from HSE06's, which our tests don't cover, and a light band's mass can then be off by a factor of two or more."}}, "run_times": {"this_property": ["r²SCAN single point with band energies, 6 runs (12 atoms, 90 k-points): from 11 s (bands at 67 k-points) to 21 s (bands at 320 k-points) on 16 vCPUs (AMD EPYC), summing to 95 s.", "r²SCAN single point with band energies (12 atoms, 90 k-points, bands at 1 k-point): 17 s on 4 vCPUs (AMD EPYC).", "BoltzTraP2, band interpolation and Boltzmann transport (12 atoms, 4 bands, 647 irreducible k-points): 24 s on 4 vCPUs (AMD EPYC).", "Together these used 28 vCPU-minutes."]}}